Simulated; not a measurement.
{"formula": "RbEuIrH6", "space_group": "F-43m", "property": "electric field gradients and quadrupole couplings", "method": {"name": "r²SCAN", "program": "dft", "known_error": "In our tests on 74 crystals, none a known magnet or with a U, 83 quadrupole couplings lay typically 10% from the measured ones, but small ones can be far off, and in four salts with nearly degenerate d orbitals Fe's Mössbauer splittings were mostly 1.6 to 3 times too large."}, "notes": ["The gradients are for atoms at rest. Vzz is the tensor's principal value of largest size. A coupling is the size of eQVzz/h, for the isotope's tabulated quadrupole moment Q (Stone, IAEA, INDC(NDS)-0833, 2021).", "Spin–orbit coupling is left out, which can move the gradients at and beside Eu and Ir. In our tests it moved some heavy elements' by next to nothing, and Bi's in Bi₂Se₃ by over half.", "The gradients are those of the magnetic state, whose order, uneven filling of the orbitals or slight distortion can give a site a gradient or an asymmetry that the structure's symmetry forbids. Where it makes a site's atoms differ, the largest is given. An NQR line leaves out the hyperfine field of that order, which would split it.", "Our tests had no ²H.", "The remaining notes are on the crystal's structure and ground state.", "r²SCAN can make the volume of a compound of divalent Eu 5% too small.", "r²SCAN puts europium's filled 4f states too high, so the real gap may be much wider than r²SCAN's.", "With spin–orbit coupling a gap in r²SCAN is usually too narrow, so it needn't be nearer the real one than the gap without.", "r²SCAN can choose the wrong magnetic order, or give one to a crystal that really has none."], "values": {"sites": {"Rb": {"Vzz_1e21_V_per_m2": 0.0}, "Eu": {"Vzz_1e21_V_per_m2": 0.0}, "Ir": {"Vzz_1e21_V_per_m2": 0.0}, "H": {"Vzz_1e21_V_per_m2": 1.15, "asymmetry": 0.02, "Vzz_axis": "along ⟨100⟩ (towards a neighbouring Ir)", "isotope": "2H", "quadrupole_coupling_size_MHz": 0.08, "highest_NQR_line_MHz": 0.06}}}, "structure": {"cell": {"a": 7.87}, "sites": [["Rb", "4a", 0, 0, 0], ["Eu", "4b", 0.5, 0.5, 0.5], ["Ir", "4c", 0.25, 0.25, 0.25], ["H", "24g", 0.0368, 0.25, 0.25]], "relaxed_in": "r²SCAN", "starting_structure": "a calculated one, made by putting other elements into a structure from the Materials Project or the Crystallography Open Database and relaxing it with the learned potential PET-OMat"}, "ground_state": {"method": "r²SCAN", "program": "dft", "energy_above_hull_meV_per_atom": 10, "magnetic_order": "ferromagnetic"}, "notes_on_the_results": {"notes": ["Among the atoms of H, Vzz lies along 3 different directions."]}, "run_times": {"this_property": ["r²SCAN single point with electric field gradients (9 atoms, 8×8×8 k-mesh, spin-polarised): 21 s on 4 vCPUs (Intel Xeon)."]}}